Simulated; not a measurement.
{"formula": "SiP2", "space_group": "Pa-3", "property": "relaxed structure and ground state", "method": {"name": "PBE0", "program": "dft", "in_general": "The crystal is relaxed with density functional theory in a plane-wave PAW code, using PBE0, a hybrid functional with a quarter of exact exchange, with spin. DFT starts from a learned potential's guess (PET-MAD or PET-OMat) where that lies near the starting structure, and from the starting structure too where the guess goes far. A few collinear magnetic orders are tried wherever a moment survives, and the relaxation keeps the starting symmetry unless such an order lowers it. All this is at 0 K, for perfectly ordered crystals, without zero-point energy, spin–orbit coupling, a Hubbard U or long-range dispersion forces. Here r²SCAN relaxes each crystal first and searches its magnetic orders. PBE0 then relaxes it again on a coarser k-mesh, and its energy is corrected to the usual mesh by the change that r²SCAN shows between the two. In HSE06, where we tested it, that leaves an error of about 2 meV per atom in an insulator, and up to 20 in a metal. Where both functionals give a crystal no moments and a gap of over 0.15 eV, and r²SCAN shows that the coarser mesh displaces its structure, that is corrected in the same way."}, "notes": ["PBE0 began from r²SCAN's result, and ran on a coarser k-mesh. Its energy is corrected to the usual mesh by the change that r²SCAN shows between the two, which in a metal leaves it uncertain by 5 to 20 meV per atom."], "caution": "Some of these results are doubtful; see the notes after them.", "structure": {"cell": {"a": 5.689}, "sites": [["Si", "4a", 0, 0, 0], ["P", "8c", 0.391, 0.391, 0.391]], "relaxed_in": "PBE0", "starting_structure": "a measured one from the Crystallography Open Database", "before_relaxation": {"space_group": "Pa-3", "cell": {"a": 5.691}, "sites": [["Si", "4a", 0, 0, 0], ["P", "8c", 0.3906, 0.3906, 0.3906]]}}, "values": {"volume_Å3_per_atom": 15.34, "density_g_per_cm3": 3.25, "formation_energy_eV_per_atom": -0.145, "magnetic_order": "none"}, "measured": ["Measured at an unlisted temperature: a = 5.691 Å (Zeitschrift für Kristallographie 167, 1, 1984; COD 8104412). The relaxed volume is 0.1% smaller. In the measured cell, the relaxed fractional coordinates put every atom within 0.01 Å of its measured place."], "notes_on_the_results": {"notes": ["Relaxed SiP₂: space group Pa-3, 12 atoms in the primitive cell, 15.34 Å³ per atom, 3.25 g/cm³", "Neighbours: Si has 6 P at 2.39 Å [SiP₆ octahedron, angles 86 to 94°]. P has 1 P at 2.15 Å and 3 Si at 2.39 Å.", "Formation energy: −0.145 eV per atom, from Si (space group Fd-3m) and black P (space group Cmce; measured enthalpies start from red P or else from white P, which lies higher).", "Magnetism: no moments.", "r²SCAN had relaxed the crystal to 15.64 Å³ per atom.", "Band gap (PBE0): not settled. The run ends with no gap, but an unscreened hybrid keeps a slight overlap of bands that its start had, so a gap of a few tenths of an eV isn't ruled out."]}, "run_times": {"this_calculation": ["r²SCAN single point, 6 runs (12 atoms): from 4 s (54 k-points, spin-polarised) to 6 s (432 k-points) on 4 vCPUs (AMD EPYC), summing to 30 s.", "r²SCAN relaxation (12 atoms, 250 k-points, 5 steps): 5 s on 16 vCPUs (AMD EPYC).", "PBE0 relaxation (12 atoms, 54 k-points, 4 steps): 30 s on 16 vCPUs (AMD EPYC).", "Together these used 11 vCPU-minutes."]}}